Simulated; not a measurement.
{"formula": "Sc6Ru5Rh", "space_group": "Immm", "property": "Mössbauer parameters", "of": {"nucleus": "99Ru"}, "method": {"name": "r²SCAN", "program": "dft", "known_error": "In our tests its isomer shifts missed 11 measured ones by 0.06 mm/s on average, of a range of 1.9."}, "notes": ["The parameters are for atoms at rest. Velocities are for the γ ray of 89.4 keV. The coupling is eQVzz, for the excited level's tabulated quadrupole moment Q of +231 mb (Stone, IAEA, INDC(NDS)-0833, 2021). A site's number counts its element's sites in the structure's order.", "The isomer shift is against Ru metal, from the density at the nucleus by a straight line that is fitted to the measured shifts of 11 sites. Four of those are complex ions, which we calculated in salts of our own choice. We haven't compared this nucleus's calculated couplings with measured ones."], "structure": {"cell": {"a": 4.519, "b": 6.388, "c": 13.554}, "sites": [["Sc", "4g", 0, 0.2465, 0], ["Sc", "8l", 0, 0.2517, 0.3321], ["Ru", "2b", 0, 0.5, 0.5], ["Ru", "4i", 0, 0, 0.1667], ["Ru", "4j", 0.5, 0, 0.3344], ["Rh", "2c", 0.5, 0.5, 0]], "relaxed_in": "r²SCAN", "starting_structure": "a calculated one from the Alexandria database"}, "values": {"sites": {"Ru1": {"isomer_shift_mm_per_s": -0.13, "quadrupole_coupling_mm_per_s": 0.21, "Vzz_1e21_V_per_m2": 2.76, "asymmetry": 0.36, "Vzz_axis": "along b"}, "Ru2": {"isomer_shift_mm_per_s": -0.12, "quadrupole_coupling_mm_per_s": 0.02}, "Ru3": {"isomer_shift_mm_per_s": -0.13, "quadrupole_coupling_mm_per_s": -0.09, "Vzz_1e21_V_per_m2": -1.11, "asymmetry": 0.47, "Vzz_axis": "along b"}}, "mean_isomer_shift_mm_per_s": -0.13}, "ground_state": {"method": "r²SCAN", "program": "dft", "energy_above_hull_meV_per_atom": 0, "magnetic_order": "none"}, "notes_on_the_results": {"notes": ["At Ru1, a coarser mesh of k-points changes the quadrupole coupling by 0.01 mm/s.", "At Ru2, a coarser mesh of k-points changes the quadrupole coupling by 0.01 mm/s.", "So its gradient, in 10²¹ V/m², isn't given as a value: Vzz = +0.22 along b and η = 0.51.", "At Ru3, a coarser mesh of k-points changes the quadrupole coupling by 0.01 mm/s.", "By Löwdin's projections, Ru1's d orbitals hold 7.63 electrons, and dxy + dx²−y² − (dxz + dyz)/2 − dz² is −0.01, with z along the axis of Vzz; Ru2's d orbitals hold 7.62 electrons, and dxy + dx²−y² − (dxz + dyz)/2 − dz² is −0.01, with z along the axis of Vzz; Ru3's d orbitals hold 7.65 electrons, and dxy + dx²−y² − (dxz + dyz)/2 − dz² is +0.01, with z along the axis of Vzz. These counts move charge from anions to cations, so they compare only between sites with like neighbours, and to about 0.03 electron. A positive imbalance makes Vzz more positive, but uneven p orbitals, which aren't counted, often outweigh it."]}, "run_times": {"this_property": ["r²SCAN single point with electric field gradients, 2 runs (12 atoms): 11 s (480 k-points) and 17 s (960 k-points) on 16 vCPUs (AMD EPYC).", "r²SCAN single point (12 atoms, 480 k-points): 17 s on 16 vCPUs (AMD EPYC).", "Together these used 12 vCPU-minutes."]}}